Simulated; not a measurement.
{"formula": "LiTaO3", "space_group": "R3c", "property": "each d shell's own U and V, and the gap and moments with them", "method": {"name": "linear response for U and V in r²SCAN, starting from the crystal as relaxed in r²SCAN", "program": "dft", "settings": {"element": "Ta"}, "run_in": "r²SCAN+U+V", "as_run": ["The DFT code calculated U and V by linear response in r²SCAN, without spin and with no atom moved, and repeated that until they were self-consistent."], "by_quantity": ["band gap: r²SCAN with its own U and V"], "in_general": "U, the repulsion within a d shell, and V, that with the ligands' p shells, come from their occupations' response to shifted levels, self-consistently in r²SCAN, on the ground state's structure and magnetic order. A U belongs to its functional and orbitals, here the 2+ ions'. Gaps missed measured ones by 0.4 eV on average in chlorides, bromides and chalcogenides, and 1 in oxides. MnF₂'s is over 3 eV too narrow. The DFT code calculates the states, their responses and each U and V. Our own scripts take means, gaps and orbitals' shares from its outputs, and the middle of any V that it gives only as a range.", "caveats": ["U and V are calculated, but the orbitals on which they act were chosen here partly for giving gaps nearer to some measured ones, perhaps including this crystal's."]}, "notes": ["The DFT code calculated U and V by linear response in r²SCAN, without spin and with no atom moved, and repeated that until they were self-consistent."], "structure": {"cell": {"a": 5.136, "c": 13.8}, "sites": [["Li", "6a", 0, 0, 0], ["Ta", "6a", 0, 0, 0.2168], ["O", "18b", 0.0471, 0.3437, 0.2856]], "relaxed_in": "r²SCAN", "starting_structure": "a measured one from the Crystallography Open Database"}, "values": {"mean_U_by_linear_response_in_r²SCAN_in_eV": 3.73, "mean_V_to_the_ligands_by_linear_response_in_r²SCAN_in_eV": 1.13, "band_gap_by_r²SCAN+U+V_in_eV": 5.23, "band_gap_by_r²SCAN+U_with_its_own_U_and_no_V_in_eV": 4.91, "largest_moment_of_an_atom_by_r²SCAN+U+V_in_μB": 0}, "notes_on_the_results": {"notes": ["U: Ta 3.73 eV. V: Ta–O 1.18 eV at 1.91 Å and 1.09 eV at 2.07 Å.", "Raising the d levels of one Ta atom drives electrons out of its shell at 0.306 per eV with the potential held, and at 0.156 once the other electrons have responded. U is roughly the difference of those two rates' reciprocals.", "Occupations of the natural d orbitals, out of 1: Ta, 2.57 electrons, 0.32 × 2, 0.21 × 3 of each spin.", "Band gap: U and V give 5.23 eV, the same U alone gives 4.91 eV, and plain r²SCAN gives 4.36 eV.", "Within 0.3 eV of the k-mesh's band edges, the valence band is 98% O p, and the conduction band 91% Ta d and 8% O p. Here d is counted on the 2+ ions' orbitals."]}, "run_times": {"this_calculation": ["r²SCAN+U+V self-consistent Hubbard parameters by DFPT with ground states and bands (10 atoms, 3×3×3 k-mesh, 9-point q-mesh): 2.9 min on 4 vCPUs (AMD EPYC)."]}}